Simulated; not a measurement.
{"formula": "Ba6InGe2", "space_group": "Immm", "property": "relaxed structure and formation energy", "method": {"name": "r²SCAN", "program": "dft", "known_error": "On alloys and other crystals with few anions or none in our tests, it missed measured formation enthalpies by 0.05 eV per atom and volumes by 1.5% on average. Its competing phases and elements may have used any of our builds. Put on one zero, their energies agreed within 0.13 meV per atom in nine of ten, but about one magnetic run in fifty ended in another state."}, "notes": ["A learned potential took the relaxation's first steps, and DFT finished it. No distortion of lower symmetry was looked for, except any that an order of spins or orbitals brings, so the crystal may be unstable against one.", "The hull is built from a list of measured and predicted phases of these elements, in the same method. Most of those were relaxed by a learned potential and then loosely by DFT, which in a few left the potential's cell as it was.", "The states at the Fermi level are averaged over about 0.1 eV.", "A label such as Ba1 counts that element's sites, in the structure's order.", "The formation energy is relative to bcc Ba, tetragonal In and diamond Ge.", "Our list of phases has no other structure of this formula, so none was compared."], "caution": "Some of these results are doubtful; see the notes after them.", "structure": {"cell": {"a": 11.118, "b": 11.759, "c": 11.896}, "sites": [["Ba", "8l", 0, 0.1891, 0.243], ["Ba", "8m", 0.3254, 0, 0.3389], ["Ba", "8n", 0.2812, 0.1729, 0], ["In", "2a", 0, 0, 0], ["In", "2c", 0.5, 0.5, 0], ["Ge", "4g", 0, 0.3211, 0], ["Ge", "4j", 0.5, 0, 0.1091]], "relaxed_in": "r²SCAN", "before_relaxation": {"source": "a calculated one from the Alexandria database", "space_group": "Immm", "cell": {"a": 11.177, "b": 11.778, "c": 11.988}, "sites": [["Ba", "8l", 0, 0.1882, 0.2427], ["Ba", "8m", 0.3249, 0, 0.3374], ["Ba", "8n", 0.2811, 0.1733, 0], ["In", "2a", 0, 0, 0], ["In", "2c", 0.5, 0.5, 0], ["Ge", "4g", 0, 0.3213, 0], ["Ge", "4j", 0.5, 0, 0.1094]]}}, "values": {"formation_energy_eV_per_atom": -0.509, "energy_above_hull_meV_per_atom": 63, "cohesive_energy_eV_per_atom": 3.0, "band_gap_eV": 0.0, "states_at_fermi_level_per_eV_per_atom": 0.74, "unenhanced_sommerfeld_coefficient_mJ_per_K2_per_mol_of_atoms": 1.74, "density_g_per_cm3": 4.63, "volume_Å3_per_atom": 43.2, "magnetic_order": "ferromagnetic", "kind_of_order_is_decided_in_this_method": true, "net_moment_μB_per_formula_unit": 1.96, "dimensions_of_bonding": 3, "is_polar": false, "nearest_neighbours_Å": {"Ge–Ge": 2.6, "Ba–Ge": 3.28, "Ba–In": 3.65}, "neighbours": {"Ba1": "2 Ge at 3.28 and 4.06 Å, 2 In at 3.65 and 3.78 Å and 6 Ba (2 at 4.23, 2 at 4.25 and 2 at 4.26 Å)", "Ba2": "3 Ge (1 at 3.35 and 2 at 3.44 Å), 4 Ba (1 at 3.83, 1 at 3.88 and 2 at 4.25 Å) and 1 In at 4.09 Å", "Ba3": "3 Ge (2 at 3.43 and 1 at 3.58 Å), 1 In at 3.73 Å and 5 Ba (1 at 4.07, 2 at 4.23 and 2 at 4.26 Å)", "In1": "8 Ba (4 at 3.65 and 4 at 3.73 Å)", "In2": "8 Ba (4 at 3.78 and 4 at 4.09 Å)", "Ge1": "8 Ba (2 at 3.28, 4 at 3.44 and 2 at 3.58 Å)", "Ge2": "1 Ge at 2.60 Å and 8 Ba (2 at 3.35, 4 at 3.43 and 2 at 4.06 Å)"}, "shortest_distances_of_other_pairs_Å": {"In–Ge": 3.78}, "lowest_mixture_of_other_formulas": [{"formula": "Ba2Ge", "space_group": "Pnma", "share_of_atoms": 0.667, "formation_energy_eV_per_atom": -0.64, "structure_is_from": "the Materials Project"}, {"formula": "Ba28In11", "space_group": "Imm2", "share_of_atoms": 0.255, "formation_energy_eV_per_atom": -0.395, "structure_is_by_analogy": true}, {"formula": "BaIn", "space_group": "Cmcm", "share_of_atoms": 0.078, "formation_energy_eV_per_atom": -0.579, "structure_is_from": "the Materials Project"}], "energy_above_that_mixture_meV_per_atom": 63}, "notes_on_the_results": {"notes": ["DFT often gives a metal weak moments that the real one lacks, so this one's may not be real."]}, "run_times": {"relaxation_and_ground_state": ["The learned potential PET-MAD, first guess at the structure, which DFT may not use (18 atoms): 11 s on 4 vCPUs (AMD EPYC).", "r²SCAN single point, 2 runs (18 atoms): 12 s (45 k-points, light settings) and 71 s (16 k-points, spin-polarised) on 4 vCPUs.", "r²SCAN single point, 6 runs (spin-polarised, light settings): from 16 s (18 atoms, 4×4×4 k-mesh) to 4.2 min (72 atoms, 16 k-points) on 16 vCPUs, summing to 7.0 min.", "r²SCAN relaxation, 4 runs (spin-polarised): from 30 s (18 atoms, 72 k-points, 5 steps) to 3.9 min (36 atoms, 30 k-points, 6 steps) on 16 vCPUs, summing to 7.0 min.", "r²SCAN single point with band energies (18 atoms, 108 k-points, bands at 51 k-points, spin-polarised): 2.1 min on 16 vCPUs (Intel Xeon).", "Together these used 4.4 vCPU-hours."]}}